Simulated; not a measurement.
{"formula": "NiPtTe3", "space_group": "R-3m", "property": "optical response and colour of a metal", "method": {"name": "r²SCAN+rVV10", "program": "dft", "known_error": "In our tests on 21 metals, its reflectance near 633 nm missed the measured one by 4 percentage points in the median, but by 19 to 28 in copper, TiN and AuAl₂, and in an earlier test by 38 in VN."}, "notes": ["The spectrum is that of independent particles, without local fields or spin–orbit coupling. The free electrons' damping isn't calculated, but taken as 0.1 eV. The transitions between bands are smeared by 0.1 eV, and their lifetimes, which would smooth peaks and dips, are left out.", "A reflectance is a flat surface's at normal incidence, and the colour is that of its mirror reflection in daylight. They and ε are means over polarisations. The film is free-standing and has that mean ε, and the sunlight is AM1.5G. The sphere is far smaller than the wavelength, and a value for a range is a mean over photon energy.", "Local fields would change ε most for light polarised perpendicular to its layers.", "The lowest plasmon is taken as the first energy at which ε₁ rises through zero with an ε₂ under 2, or under 5 if that zero is sharp. The strongest peak of energy loss can lie far higher. Over 8 eV ε₁ often grazes zero, so the plasmon can be many eV wide, and another zero could have counted. Its energy hasn't been tested against measurement."], "values": {"unscreened_plasma_energy_of_free_electrons_eV": 3.37, "least_unscreened_plasma_energy_over_polarisations_eV": 2.07, "polarisation_of_plasmon_and_onset": "across c", "lowest_plasmon_eV": 18.79, "interband_onset_eV": null, "reflectance_percent": {"450 nm": 54, "550 nm": 58, "633 nm": 59, "650 nm": 59}, "permittivity_at_633_nm": {"ε1": -4.3, "ε2": 22}, "interband_ε2": {"0.5 eV": 53, "0.75 eV": 57, "1 eV": 43, "1.25 eV": 31, "1.5 eV": 26, "2 eV": 21, "3 eV": 11, "5 eV": 7.3}, "plasmonic_quality_−ε1/ε2_at_633_nm": 0.19, "colour_CIELAB": {"L*": 80, "a*": -1, "b*": 3, "C*": 3}, "sunlight_absorbed_by_an_opaque_piece_percent": 40, "daylight_through_a_10_nm_film_percent": 23, "width_of_hyperbolic_range_eV": 0.0, "absorption_of_a_small_sphere_in_water_um2_per_um3": {"400 to 700 nm": 17, "700 to 1350 nm": 4.8}, "mean_interband_ε2_from_800_to_2500_nm": 43}, "structure": {"cell": {"a": 3.952, "c": 50.874}, "sites": [["Ni", "6c", 0, 0, 0.1563], ["Pt", "6c", 0, 0, 0.0534], ["Te", "6c", 0, 0, 0.252], ["Te", "6c", 0, 0, 0.3594], ["Te", "6c", 0, 0, 0.4683]], "relaxed_in": "r²SCAN+rVV10", "starting_structure": "a calculated one, made by putting other elements into a structure from the Materials Project or the Crystallography Open Database and relaxing it with the learned potential PET-OMat"}, "ground_state": {"method": "r²SCAN+rVV10", "program": "dft", "energy_above_hull_meV_per_atom": 37, "magnetic_order": "none"}, "notes_on_the_results": {"notes": ["The free electrons' plasma energy is 3.37 eV (3.9 across c and 2.1 along c). The plasmon is given for light polarised across c, where the crystal conducts best. That polarisation's ε₁ first rises through zero at 0.55 eV, but with an ε₂ of 69 that is too damped to count as a plasmon. The lowest zero that is sharp, or has little loss, is the plasmon at 18.79 eV.", "Up to 8 eV, the mean ε₂ of the transitions between bands has a local peak of 8.5 at 4.7 eV. For light polarised across c, the ε₂ of the transitions between bands is already over 1 at 0.3 eV, the lowest energy that is looked at, so no onset is given. A clear window, in which it stays under 1 just above the plasmon, is looked for only where the plasmon lies under 5 eV.", "At 633 nm, depending on the polarisation, it reflects 60% across c and 56% along c, a contrast of 4 points.", "The absorption of a small sphere of it in water has no strong, clear peak between 0.5 and 5 eV, but rises to 61 μm² per μm³ by 5 eV. The sphere's plasmon needs ε₁ near −3.5 and a small ε₂.", "From 0.61 eV to 1.18 eV, ε₁ is negative for one polarisation and positive for another, and that is the widest of several such stretches. But to count as hyperbolic it has to be larger in size than ε₂ in both, and no such range is 0.05 eV wide. Within that stretch it comes nearest at 1.05 eV, where ε is −11 + 41i across c and 12 + 46i along c."]}, "run_times": {"this_property": ["r²SCAN+rVV10 single point with independent-particle optics (10 atoms, 242 k-points, 121-point k-mesh for the optics, 171 bands, k·p interpolation between the k-points): 90 s on 4 vCPUs (AMD EPYC)."]}}